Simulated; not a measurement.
{"fragment": "Ti(N(CH3)2)2Cp", "formula": "TiC9H17N2", "abbreviations": {"Cp": "cyclopentadienyl, C5H5"}, "face": "γ-TiAl(110)", "about": "Part of a network of reactions for the thermal atomic layer deposition of TiAl on itself. The slab was cut from the crystal at rev-vdW-DF2's lattice (a = 2.808, c = 4.064 Å), and is 8.4 Å thick, with its lowest 57% of atoms held and Al outermost. Its indices are those of the usual four-atom cell, whose a is √2 times that one. In rev-vdW-DF2 it had the lowest surface energy, by only 1 to 3%, of 8 endings of 5 low-index faces that aren't polar, each in its smallest cell, at chemical potentials midway between those of the film's equilibria with its two neighbouring solids. In rev-vdW-DF2's tests of this slab with Cl, CO and an adatom, a finer k-mesh than the energies' moved an energy of adsorption by up to 0.02 eV (1.3%), a wider cell (where the site was the same) by 0.02 eV (1.4%), and more held layers by 0.09 eV (6.0%), where the percentages are of those energies' mean size. The film is taken to be this form of the crystal, though it may grow in another, or be amorphous. The clean slab has no moment in rev-vdW-DF2, but r²SCAN+rVV10 has a magnetic state that is 5 meV an atom lower, which isn't used.", "method": "Plane-wave PAW DFT. rev-vdW-DF2 made the structures and vibrations, from starts that learned potentials proposed, and r²SCAN+rVV10, optB88-vdW and RPBE are single points on those structures. optB88-vdW is close kin to rev-vdW-DF2, so their agreement shows little, and RPBE has no dispersion, so it binds large fragments too weakly. A star marks what is adsorbed. Each fragment is alone in its cell on a clean face, where a film that grows is crowded and rough. Energies are electronic, with no zero-point energy unless they say so. The slab is Al64Ti48, with its lowest 64 atoms held, in a cell of 1.83 nm² by 27.5 Å, with a dipole correction. Its k-mesh is 2×2 shifted for structures and 2×2 shifted for energies, which are extrapolated from a Gaussian smearing of 0.2 eV. Each energy had a search for lower electronic states. rev-vdW-DF2's also tested for a magnet, and the other methods have spin only where it found one. Free molecules and solids were relaxed in rev-vdW-DF2 too, in cells and meshes of their own, and each method has one cutoff for them and the slab. Atoms count as bonded within 1.22 times the sum of their covalent radii plus 0.1 Å, and hollows of different stacking aren't told apart. Wavenumbers are with the slab held still, so by the reduced mass the stretch of a bond to one of its atoms is too low, by up to about half where that atom is much the lighter.", "search": "The learned potential PET-MAD relaxed 112 starts, which were made by docking it at random sites. It then tried 96 changes to the lowest. Another learned potential relaxed 144 more starts. DFT relaxed 3 of the proposed structures.", "known_errors": ["Against 9 binding energies of H, O and small molecules on Ru, Rh and Ir, derived from measurements, the mean absolute error was 0.33 eV (29% of the mean size) in rev-vdW-DF2, 0.49 (43%) in r²SCAN+rVV10, 0.33 (29%) in optB88-vdW and 0.29 (25%) in RPBE. In rev-vdW-DF2, all of them were too strong. RPBE's error is mostly that of NH₃ and two alkanes, which it binds too weakly or not at all. In rev-vdW-DF2, 7 differences between them of over 0.2 eV (0.61 on average) were 25% off, and 100% had the right sign. So rev-vdW-DF2 missed our pass mark (0.2 eV and 25%, with differences under 50% off and 85% right in sign). Trends between faces are barely tested. No measured case had a halogen, a precursor or a large ligand, or was on Mo or a compound.", "In all 26 whole reactions that were checked against tabulated enthalpies (of metal halides, carbonyls and RuO₄), all four methods put the way from the gaseous precursor to the film too far uphill, by a mean 1.6 to 1.9 eV a molecule (47% to 57% of the mean size). Their spread doesn't show this error, and how it's shared among the steps is unknown.", "A random 75 early fragments were searched again, about three times as hard and from another seed. In rev-vdW-DF2 that found a state over 0.1 eV lower (3% of a mean formation energy) in 6 of them, by at most 0.8 eV. The larger ones among them had had about 50 to 65 starts on PET-MAD, where later ones have 112."], "first_starts_that_became_something_else_on_PET-MAD": {"Ti(cyclo[CCHCHCHCH])(N(CH3)2)2* + H*": 3, "Ti(N(CH3)2)(Cp)* + N(CH3)2*": 1, "Ti(cyclo[CHCHCHCHCHN(CH3)2])(N(CH3)2)*": 1}, "formation_energy_eV": {"reaction": "Ti(solid) + 9 CH4(g) + 2 NH3(g) → Ti(N(CH3)2)2(Cp)* + 12.5 H2(g)", "rev-vdW-DF2": 5.79, "r²SCAN+rVV10": 6.71, "optB88-vdW": 5.52, "RPBE": 9.35, "range": "3.83 eV, 56% of their mean size (1.19 eV without RPBE)", "signs": "agree"}, "in_rev-vdW-DF2": {"bonded": "Ti to 4 Al and 1 Ti; N to 1 Al (×2)", "bonds_to_the_slab_Å": {"Ti1–Al(s)": [2.97, 2.97, 3.09, 3.09], "Ti1–Ti(s)": [3.05], "N6–Al(s)": [1.96], "N15–Al(s)": [1.96]}, "own_bonds_Å": {"Ti1–N6": 2.3, "C2–N6": 1.47, "N6–C7": 1.48, "Ti1–N15": 2.29, "C11–N15": 1.47, "N15–C16": 1.48, "Ti1–C20": 2.43, "Ti1–C22": 2.41, "C20–C22": 1.42, "Ti1–C24": 2.4, "C22–C24": 1.42, "Ti1–C26": 2.4, "C24–C26": 1.41, "Ti1–C28": 2.41, "C20–C28": 1.42, "C26–C28": 1.42}, "bader_charge_e": -0.68, "bader_charges_e": {"Ti1": 1.39, "C2": 0.3, "N6": -1.34, "C7": 0.3, "C11": 0.3, "N15": -1.35, "C16": 0.3, "C20": -0.15, "C22": -0.17, "C24": -0.12, "C26": -0.12, "C28": -0.17}, "work_function_eV": {"clean": 4.27, "with_it": 3.61}, "d_band_centre_of_the_bonded_atoms_when_clean_eV": 1.13, "largest_move_of_a_slab_atom_Å": 0.2, "poses_and_their_eV_above_it_on_the_structures_mesh": [["Ti to 4 Al and 1 Ti; N to 1 Al (×2)", 0.0], ["Ti to 4 Al and 1 Ti; N to 1 Al (×2)", 0.32]], "structure_Å": "Ti1 0.00 0.00 1.83; C2 1.05 -2.83 2.89; H3 1.09 -2.44 3.93; H4 0.97 -3.94 2.96; H5 2.00 -2.61 2.39; N6 -0.08 -2.28 2.14; C7 -1.30 -2.93 2.68; H8 -1.22 -4.02 2.54; H9 -2.20 -2.60 2.15; H10 -1.43 -2.74 3.76; C11 3.01 -0.15 2.88; H12 2.65 -0.32 3.92; H13 4.04 0.26 2.94; H14 3.08 -1.12 2.37; N15 2.14 0.77 2.14; C16 2.40 2.12 2.69; H17 3.46 2.38 2.55; H18 1.81 2.88 2.16; H19 2.18 2.18 3.77; C20 -1.87 1.37 2.56; H21 -2.53 1.85 1.85; C22 -2.04 0.07 3.10; H23 -2.88 -0.59 2.90; C24 -0.97 -0.16 4.01; H25 -0.82 -1.05 4.62; C26 -0.14 0.97 4.01; H27 0.75 1.09 4.62; C28 -0.69 1.92 3.11; H29 -0.31 2.92 2.90; Ti(s) 0.01 -0.01 -1.22; Al(s) 0.06 2.48 -0.02; Al(s) -0.03 -2.48 0.20; Al(s) 2.35 0.80 0.19; Al(s) -2.33 -0.83 -0.02"}, "run_times": ["a search for a fragment's poses with the learned potential PET-MAD (141 atoms): 1,614 s on 16 vCPUs (AMD EPYC).", "relaxations with a learned potential, and not DFT (141 atoms): 31 s on one shared H100.", "rev-vdW-DF2 relaxation of a slab, 4 runs (112 to 141 atoms): 58 to 3,432 s each on 16 vCPUs (AMD EPYC, Intel Xeon).", "rev-vdW-DF2 single point on a slab, with a search for lower electronic states, 3 runs (112 to 141 atoms): 32 to 611 s each on 16 vCPUs (AMD EPYC).", "r²SCAN+rVV10 single point on a slab, with a search for lower electronic states, 2 runs (112 to 141 atoms): 96 to 534 s each on 16 vCPUs (AMD EPYC, Intel Xeon).", "optB88-vdW single point on a slab, with a search for lower electronic states, 2 runs (112 to 141 atoms): 53 to 65 s each on 16 vCPUs (AMD EPYC).", "RPBE single point on a slab, with a search for lower electronic states, 2 runs (112 to 141 atoms): 35 to 38 s each on 16 vCPUs (AMD EPYC).", "rev-vdW-DF2 force constants of an adsorbate by finite differences in the DFT code, 5 runs (141 atoms): 990 to 2,130 s each on 16 vCPUs (AMD EPYC, Intel Xeon)."]}